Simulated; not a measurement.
{"formula": "Ti2V2O7", "space_group": "P1", "property": "orbital make-up of the electronic states", "method": {"name": "r²SCAN+U (U = 1.4 eV on Ti and 1 eV on V), with Löwdin's projections of the states", "program": "our DFT code", "known_error": "In our tests on eleven compounds of Cr to Ni, VASP's U, which acts on other orbitals than our DFT code's, gave the d states 1 to 9 points more of the valence edge, in one made the lowest empty state another band's, and moved the d states' centre up by up to 0.4 eV and the anion's p down by up to 0.6 in the five where those were compared, while another choice of orbitals often changes a share by 10 to 60% of itself."}, "notes": ["Our DFT code projects the states on free atoms' orbitals, made orthogonal by Löwdin's method, and our own script averages over energy, so counts and shares are approximate.", "A shell's centre is the mean energy of the middle 80% of its filled states, over all its element's atoms, and its marks are the means around their 10% and 90% points. Its count includes its share of the bonds, so a formally empty shell has one too.", "What a shell has below the lowest energy that is counted, as in the 2s bands of N, O and F, is left out, so its count can be short.", "Energies are from the valence-band top, and states are counted down to −12 eV. A shell may have gaps between its marks, so its centre is a mean and needn't be a level. Weight in a distant band can pull a mark far out, and the centre too.", "The U lowers the filled states of the shell that it acts on and raises the empty ones, so these figures depend on its size.", "The shares of the highest filled and the lowest empty state are means over any states that are degenerate with them. Those within 0.3 eV can differ, since a flatter band nearby can outweigh that state.", "The rest of the states lies in shells that aren't named, such as most elements' outer s, or in no orbital, as between the atoms. Most metals' empty p shells aren't projected on, so their neighbours' counts and shares take in part of that weight.", "The remaining notes are on the crystal's structure and ground state.", "In our tests on oxides, the gap in r²SCAN with a U missed measured ones by 0.5 eV on average, and was about as often too wide as too narrow.", "r²SCAN+U can choose the wrong magnetic order, or give one to a crystal that really has none.", "With a U, an order of the d orbitals can distort a crystal far more than it really does."], "caution": "The crystal's structure or ground state is in some doubt; see the notes after the results.", "structure": {"cell": {"a": 5.086, "b": 5.223, "c": 5.331, "alpha": 103.14, "beta": 103.51, "gamma": 92.72}, "sites": [["Ti", "1a", 0, 0, 0], ["Ti", "1a", 0.0188, 0.2503, 0.5436], ["V", "1a", 0.4654, 0.8149, 0.5677], ["V", "1a", 0.5639, 0.4347, 0.9595], ["O", "1a", 0.1564, 0.9667, 0.3453], ["O", "1a", 0.2721, 0.5358, 0.6795], ["O", "1a", 0.2752, 0.1013, 0.8558], ["O", "1a", 0.5174, 0.6393, 0.2585], ["O", "1a", 0.7404, 0.1508, 0.6942], ["O", "1a", 0.7805, 0.699, 0.8377], ["O", "1a", 0.8527, 0.2796, 0.2024]], "relaxed_in": "r²SCAN+U (U = 1.4 eV on Ti and 1 eV on V)", "starting_structure": "a calculated one from the Alexandria database"}, "values": {"filled_shells": {"Ti 3d": {"electrons_per_atom": 1.9, "centre_eV": -5.59, "lower_mark_eV": -6.8, "upper_mark_eV": -3.3}, "V 3d": {"electrons_per_atom": 3.2, "centre_eV": -2.64, "lower_mark_eV": -6.3, "upper_mark_eV": -0.2}, "O 2p": {"electrons_per_atom": 4.9, "centre_eV": -4.99, "lower_mark_eV": -6.6, "upper_mark_eV": -3.4}}, "shares_within_0.3_eV_of_the_valence_band_top_percent": {"V 3d": 81, "O 2p": 12, "Ti 3d": 5, "the rest": 2}, "shares_within_0.3_eV_of_the_conduction_band_bottom_percent": {"Ti 3d": 47, "V 3d": 34, "O 2p": 16, "the rest": 3}, "shares_of_the_highest_filled_state_percent": {"V 3d": 79, "O 2p": 16, "Ti 3d": 2, "the rest": 3}, "shares_of_the_lowest_empty_state_percent": {"Ti 3d": 54, "V 3d": 32, "O 2p": 12, "the rest": 3}, "other_spins_edge_below_the_valence_band_top_eV": 2.81, "other_spins_edge_above_the_conduction_band_bottom_eV": 0.07, "top_and_bottom_have_opposite_spins": false}, "ground_state": {"method": "r²SCAN+U", "program": "our DFT code", "energy_above_hull_meV_per_atom": 86, "magnetic_order": "ferromagnetic", "kind_of_order_is_decided_in_this_method": false}, "notes_on_the_results": {"notes": ["The remaining notes are on the crystal's structure and ground state.", "The crystal's relaxation began in space group P-1 with 11 atoms in the primitive cell, and didn't keep that symmetry.", "The magnetic order is undecided, since the lowest states are too close to rank with confidence.", "The gap depends on the order: in r²SCAN+U and on the same k-points, another state, with opposed spins and no net moment, has a gap that is 0.15 eV wider.", "The electrons with a U may settle in several states, and this is the lowest that a search found in this cell."]}, "run_times": {"this_property": ["Our DFT code, r²SCAN+U single point with density of states (11 atoms, 5×5×5 k-mesh, 11×11×11 k-mesh for the density of states, spin-polarised): 2.0 min on 16 vCPUs (AMD EPYC)."]}}